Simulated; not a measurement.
{"formula": "CsNaTcF6", "space_group": "P-31c", "property": "refractive index and optical absorption", "method": {"name": "r²SCAN by independent particles, moved to HSE06's gap, without excitons, local fields, phonons or spin–orbit coupling", "program": "dft", "known_error": "We have no test on magnets, and in our tests on 54 other crystals with direct gaps over 1.2 eV, it missed the refractive index measured below the gap by 3% on average."}, "notes": ["In a magnet one shift for all transitions is crude, and those within an ion's own shell, which colour many such crystals, are missing.", "The onsets share the error of HSE06's gap. In our one test on a magnet of a 4d or 5d metal HSE06's gap was about 2 eV wider than the measured one, and in 44 magnetic insulators of 3d metals it missed by 0.7 eV on average.", "The remaining notes are on the crystal's structure and ground state.", "r²SCAN can choose the wrong magnetic order, or give one to a crystal that really has none."], "caution": "The crystal's structure or ground state is in some doubt; see the notes after the results.", "values": {"refractive_index_at_long_wavelengths": 1.44, "electronic_permittivity": 2.08, "refractive_index_at_589_nm": 1.45, "refractive_index_at_589_nm_by_polarisation": {"across c": 1.46, "along c": 1.45}, "birefringence_at_long_wavelengths": 0.003, "birefringence_at_589_nm": 0.004, "abbe_number": 60, "onset_of_direct_absorption_at_1_per_μm_eV": 5.98, "onset_above_band_gap_eV": 1.47, "onset_of_direct_absorption_at_10_per_μm_eV": 7.71, "direct_absorption_at_589_nm_per_μm": 0, "efficiency_of_an_ideal_solar_cell_0.5_μm_thick_by_direct_absorption_percent": 0.0}, "structure": {"cell": {"a": 5.75, "c": 12.678}, "sites": [["Cs", "2b", 0, 0, 0], ["Na", "2c", "1/3", "2/3", 0.25], ["Tc", "2d", "2/3", "1/3", 0.25], ["F", "12i", 0.0467, 0.397, 0.6629]], "relaxed_in": "r²SCAN", "starting_structure": "a calculated one from the Alexandria database"}, "ground_state": {"method": "r²SCAN", "program": "dft", "energy_above_hull_meV_per_atom": 27, "magnetic_order": "ferromagnetic", "kind_of_order_is_decided_in_this_method": false}, "notes_on_the_results": {"notes": ["Every transition is moved up by 1.62 eV, which makes the least direct gap 5.86 eV, as in HSE06. The band gap in HSE06 is 4.51 eV, and without a phonon or the flip of a spin nothing is absorbed between the two.", "The transition across r²SCAN's least direct gap, at M, is weak: its Kane energy 2|p|²/m is 0.01 eV, as a mean over polarisations (0.01 across c and 0.02 along c). That is summed over the 3 transitions within about 0.03 eV of the lowest. The first transition at that point whose mean Kane energy is 1 eV or more lies 1.90 eV higher.", "The polarisations' onsets lie close together: their spread, from where one reaches 1 per μm to where all do, is 0.07 eV.", "Up to 13 eV, the mean ε₂, smoothed by 0.1 eV, has 6 peaks, of which the lowest in energy and the most prominent are 4.0 at 7.9 eV, 2.4 at 9.5 eV, 4.6 at 10.3 eV and 3.3 at 11.1 eV.", "The remaining notes are on the crystal's structure and ground state.", "The magnetic order is undecided, since the lowest states are too close to rank with confidence.", "Without a U, the gap in r²SCAN of a compound with moments on an open d shell can be several times too narrow."]}, "run_times": {"this_property": ["HSE06 single point (18 atoms, 32 k-points, spin-polarised): 26 s on 16 vCPUs (AMD EPYC).", "r²SCAN single point with independent-particle optics (18 atoms, 147 k-points, 158 bands, k·p interpolation between the k-points, spin-polarised): 24 s on 16 vCPUs (AMD EPYC).", "r²SCAN single point with independent-particle optics (18 atoms, 147 k-points, 1 k-point for the optics, 47 empty bands, spin-polarised): 24 s on 16 vCPUs (AMD EPYC).", "Together these used 20 vCPU-minutes."]}}